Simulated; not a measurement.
{"formula": "Pu2SnCl8", "space_group": "C2/m", "property": "electric field gradients and quadrupole couplings", "method": {"name": "r²SCAN+rVV10", "program": "dft", "known_error": "In our tests on 74 crystals, none a known magnet or with a U, 83 quadrupole couplings lay typically 10% from the measured ones, but small ones can be far off, and in four salts with nearly degenerate d orbitals Fe's Mössbauer splittings were mostly 1.6 to 3 times too large."}, "notes": ["The gradients are for atoms at rest. Vzz is the tensor's principal value of largest size. A coupling is the size of eQVzz/h, for the isotope's tabulated quadrupole moment Q (Stone, IAEA, INDC(NDS)-0833, 2021). A site's number counts its element's sites in the structure's order.", "Spin–orbit coupling is left out, which can move the gradients at and beside Pu and Sn. In our tests it moved some heavy elements' by next to nothing, and Bi's in Bi₂Se₃ by over half.", "The gradients are those of the magnetic state, whose order, uneven filling of the orbitals or slight distortion can give a site a gradient or an asymmetry that the structure's symmetry forbids. Where it makes a site's atoms differ, the largest is given. An NQR line leaves out the hyperfine field of that order, which would split it.", "The remaining notes are on the crystal's structure and ground state.", "A partly filled 5f shell has several states in r²SCAN, and a calculation can end in one that is up to 0.1 eV per atom above the lowest, with another gap and another ranking of the magnetic orders.", "r²SCAN puts the filled 5f levels of plutonium too high and the empty ones too low, so the real gap may be much wider than r²SCAN's, as it was by 1.5 to 2 eV in our tests of three dioxides.", "r²SCAN+rVV10 can choose the wrong magnetic order, or give one to a crystal that really has none."], "caution": "The crystal's structure or ground state is in some doubt; see the notes after the results.", "values": {"sites": {"Pu": {"Vzz_1e21_V_per_m2": null}, "Sn": {"Vzz_1e21_V_per_m2": 7.97, "asymmetry": 0.02}, "Cl1": {"Vzz_1e21_V_per_m2": -6.11, "asymmetry": 0.05, "Vzz_axis": "at 87° to its shortest bond (to Pu)", "isotope": "35Cl", "quadrupole_coupling_size_MHz": 12.1, "highest_NQR_line_MHz": 6.04}, "Cl2": {"Vzz_1e21_V_per_m2": -3.26, "asymmetry": 0.57, "Vzz_axis": "at 67° to its shortest bond (to Pu)", "isotope": "35Cl", "quadrupole_coupling_size_MHz": 6.44, "highest_NQR_line_MHz": 3.39}, "Cl3": {"Vzz_1e21_V_per_m2": -3.57, "asymmetry": 0.2, "Vzz_axis": "at 71° to its shortest bond (to Pu)", "isotope": "35Cl", "quadrupole_coupling_size_MHz": 7.06, "highest_NQR_line_MHz": 3.55}, "Cl4": {"Vzz_1e21_V_per_m2": -4.13, "asymmetry": 0.63, "Vzz_axis": "at 71° to its shortest bond (to Sn)", "isotope": "35Cl", "quadrupole_coupling_size_MHz": 8.16, "highest_NQR_line_MHz": 4.34}}}, "structure": {"cell": {"a": 20.141, "b": 4.042, "c": 7.148, "beta": 88.33}, "sites": [["Pu", "4i", 0.3391, 0, 0.6652], ["Sn", "2a", 0, 0, 0], ["Cl", "4i", 0.1101, 0, 0.5557], ["Cl", "4i", 0.1421, 0, 0.0523], ["Cl", "4i", 0.2643, 0, 0.3157], ["Cl", "4i", 0.4786, 0, 0.737]], "relaxed_in": "r²SCAN+rVV10", "starting_structure": "a calculated one from the Alexandria database"}, "ground_state": {"method": "r²SCAN+rVV10", "program": "dft", "energy_above_hull_meV_per_atom": 62, "magnetic_order": "antiferromagnetic"}, "notes_on_the_results": {"notes": ["In 10²¹ V/m², Vzz comes out as +10.2 (asymmetry 0.51) at Pu. That isn't given as a value, since the f shell may be partly filled, and this calculation can't be relied on for which of its orbitals are filled.", "By Löwdin's projections, Cl1's p orbital along the axis of Vzz holds 1.84 electrons, and the two across it 1.76 each on average; Cl3's p orbital along the axis of Vzz holds 1.84 electrons, and the two across it 1.77 each on average; Cl4's p orbital along the axis of Vzz holds 1.85 electrons, and the two across it 1.76 each on average. These counts move charge from anions to cations, so they compare only between sites with like neighbours, and to about 0.03 electron. In our tests an imbalance of under 0.2 electron followed the gradient poorly.", "The remaining notes are on the crystal's structure and ground state.", "The ground state's moments on plutonium are the spins alone, without the orbital moments that spin–orbit coupling brings. The real moments on plutonium, and their order, may be quite different, or they may vanish."]}, "run_times": {"this_property": ["r²SCAN+rVV10 single point with electric field gradients (22 atoms, 72 k-points, spin-polarised): 9.4 min on 16 vCPUs (Intel Xeon).", "r²SCAN+rVV10 single point (22 atoms, 72 k-points, spin-polarised): 3.5 min on 16 vCPUs (Intel Xeon).", "Together these used 3.4 vCPU-hours."]}}